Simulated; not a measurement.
{"formula": "Tl3Y2ScTe6", "space_group": "C2/m", "property": "orbital make-up of the electronic states", "method": {"name": "r²SCAN+rVV10, with Löwdin's projections of the states", "program": "our DFT code", "known_error": "In our tests on 61 crystals, our DFT code and VASP agreed within 0.05 eV on a centre and 1 point on a share nine times in ten, but another choice of orbitals often changes a share by 10 to 60% of itself, and typically moves a centre by 0.1 eV, or by 0.3 for an early metal's d and 0.7 for a metal's p."}, "notes": ["Our DFT code projects the states on free atoms' orbitals, made orthogonal by Löwdin's method, and our own script averages over energy, so counts and shares are approximate.", "A shell's centre is the mean energy of the middle 80% of its filled states, over all its element's atoms, and its marks are the means around their 10% and 90% points. Its count includes its share of the bonds, so a formally empty shell has one too.", "Energies are from the valence-band top, and states are counted down to −17 eV. A shell may have gaps between its marks, so its centre is a mean and needn't be a level. Weight in a distant band can pull a mark far out, and the centre too.", "The shares of the highest filled and the lowest empty state are means over any states that are degenerate with them. Those within 0.3 eV can differ, since a flatter band nearby can outweigh that state.", "The rest of the states lies in shells that aren't named, such as most elements' outer s, or in no orbital, as between the atoms. Most metals' empty p shells aren't projected on, so their neighbours' counts and shares take in part of that weight.", "The d shells of Y and Sc are wide enough to take in part of the neighbours' states, so their weight in the filled states can be too high.", "These states are calculated without spin–orbit coupling, which would split Te 5p and Tl 6p.", "The remaining notes are on the crystal's structure and ground state.", "Without spin–orbit coupling, a narrow gap in r²SCAN+rVV10 of a compound of Sb, Te, Hg or Tl can be too wide as well as too narrow.", "With spin–orbit coupling a gap in r²SCAN+rVV10 is usually too narrow, so it needn't be nearer the real one than the gap without."], "values": {"filled_shells": {"Tl 6s": {"electrons_per_atom": 1.9, "centre_eV": -5.6, "lower_mark_eV": -6.8, "upper_mark_eV": -1.9}, "Tl 6p": {"electrons_per_atom": 1.0, "centre_eV": null, "lower_mark_eV": null, "upper_mark_eV": -2.3}, "Y 4d": {"electrons_per_atom": 1.8, "centre_eV": null, "lower_mark_eV": null, "upper_mark_eV": -1.9}, "Sc 3d": {"electrons_per_atom": 1.6, "centre_eV": -2.8, "lower_mark_eV": null, "upper_mark_eV": -1.8}, "Te 5s": {"electrons_per_atom": 1.7, "centre_eV": -11.42, "lower_mark_eV": -12.2, "upper_mark_eV": -10.0}, "Te 5p": {"electrons_per_atom": 4.6, "centre_eV": -2.89, "lower_mark_eV": -4.8, "upper_mark_eV": -1.7}}, "shares_within_0.3_eV_of_the_valence_band_top_percent": {"Te 5p": 72, "Tl 6s": 22, "Tl 6p": 2, "Y 4d": 1, "Sc 3d": 1, "Te 5s": 1, "the rest": 1}, "shares_within_0.3_eV_of_the_conduction_band_bottom_percent": {"Sc 3d": 46, "Y 4d": 36, "Te 5p": 7, "Tl 6p": 3, "Te 5s": 1, "the rest": 7}, "shares_of_the_highest_filled_state_percent": {"Te 5p": 75, "Tl 6s": 23, "Te 5s": 1, "the rest": 1}, "shares_of_the_lowest_empty_state_percent": {"Y 4d": 41, "Sc 3d": 40, "Te 5p": 7, "Te 5s": 1, "Tl 6p": 1, "the rest": 9}}, "structure": {"cell": {"a": 7.544, "b": 13.057, "c": 8.451, "beta": 107.3}, "sites": [["Tl", "2a", 0, 0, 0], ["Tl", "4g", 0, 0.3286, 0], ["Y", "4h", 0, 0.166, 0.5], ["Sc", "2d", 0, 0.5, 0.5], ["Te", "4i", 0.2499, 0, 0.7148], ["Te", "8j", 0.2309, 0.3392, 0.7106]], "relaxed_in": "r²SCAN+rVV10", "starting_structure": "a calculated one from the Alexandria database"}, "ground_state": {"method": "r²SCAN+rVV10", "program": "our DFT code", "energy_above_hull_meV_per_atom": 5, "magnetic_order": "none"}, "notes_on_the_results": {"notes": ["Part of Tl 6p lies far down, among the s bands, which pull its lower mark down to −11.5 eV, and can pull its centre too, which comes out at −4.98 eV, so neither is given as a value.", "Part of Y 4d lies far down, among the s bands, which pull its lower mark down to −9.9 eV, and can pull its centre too, which comes out at −3.45 eV, so neither is given as a value.", "Part of Sc 3d lies far down, among the s bands, which pull its lower mark down to −7.1 eV, so that isn't given as a value."]}, "run_times": {"this_property": ["Our DFT code, r²SCAN+rVV10 single point with density of states (12 atoms, 100 k-points, 567-point k-mesh for the density of states): 67 s on 16 vCPUs (Intel Xeon)."]}}